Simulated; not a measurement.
{"formula": "Gd3Zn11", "space_group": "Immm", "property": "magnetic ground state among collinear orders", "method": {"name": "r²SCAN", "program": "dft", "known_error": "On compounds whose moments are Gd's in our tests, it told rightly whether a magnet has a net moment or is an antiferromagnet in 74 of 88, and gave a net moment to 14 of the 68 antiferromagnets. Its competing phases and elements may have used one too. Put on one zero, their energies agreed within 0.13 meV per atom in nine of ten, but about one magnetic run in fifty ended in another state."}, "notes": ["The moments are spins alone, and a site's is that within a sphere whose radius is about 0.4 of its atom's shortest bond.", "A label such as Gd1 counts that element's sites, in the structure's order.", "r²SCAN can choose the wrong magnetic order in a metal."], "caution": "Some of these results are doubtful; see the notes after them.", "structure": {"cell": {"a": 4.35, "b": 8.845, "c": 12.878}, "sites": [["Gd", "2a", 0, 0, 0], ["Gd", "4i", 0, 0, 0.2945], ["Zn", "2d", 0.5, 0, 0.5], ["Zn", "4h", 0, 0.1843, 0.5], ["Zn", "8l", 0, 0.2829, 0.1376], ["Zn", "8l", 0, 0.359, 0.3416]], "relaxed_in": "r²SCAN", "starting_structure": "a measured one from the Crystallography Open Database"}, "values": {"magnetic_order": "ferromagnetic", "kind_of_order_is_decided_in_this_method": true, "net_moment_μB_per_formula_unit": 22.69, "magnetisation_T": 1.07, "site_moments_μB": {"Gd1": 7.26, "Gd2": 7.15}, "spin_polarisation_at_fermi_level_percent": -11, "list_of_orders": [{"order": "parallel spins", "energy_meV_per_magnetic_atom": 0}, {"order": "spins opposed in none of the Gd1–Gd2 pairs at 3.79 Å, half of the Gd2–Gd2 pairs at 5.06 Å and all at 5.29 Å", "energy_meV_per_magnetic_atom": 10.2}, {"order": "spins opposed in all of the Gd1–Gd2 pairs at 3.79 Å, all of the Gd2–Gd2 pairs at 5.06 Å and none at 5.29 Å", "energy_meV_per_magnetic_atom": 11.6}]}, "ground_state": {"method": "r²SCAN", "program": "dft", "energy_above_hull_meV_per_atom": 0}, "notes_on_the_results": {"notes": ["By their coarse meshes of k-points, the list's energies can be several meV off.", "The polarisation is averaged over about 0.1 eV, and is negative since it favours the minority spin.", "This is the lowest state found from 11 collinear starts. The list's distances and energies, per Gd, are from rougher runs with fewer k-points, on the structure relaxed from parallel spins. With the two compared states relaxed and with the full k-points, the best other state lies 6.5 meV per Gd higher. The list leaves out further states, from +13.7 up."]}}